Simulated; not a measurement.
{"formula": "ScInO3", "space_group": "Pnma", "property": "point defect", "of": {"defect": "O vacancy", "site_is_one_of": [["O", "4c", 0.4036, 0.25, 0.6642], ["O", "8d", 0.1839, 0.5872, 0.6797]]}, "method": {"name": "r²SCAN supercell at one k-point, searched from several starting structures in PBEsol, corrected for its size, and set against HSE06's band edges", "program": "VASP 6.6.1, with our DFT code for the band edges and the permittivity, and pydefect 0.10.1 for the correction", "known_error": "Seven anion vacancies' levels were 0.6 eV from measured ones on average; formation energies were 0.5 eV off for Schottky and Frenkel pairs, nearly all in halides, and a like calculation of neutral oxygen vacancies was 0.8 eV off."}, "notes": ["The remaining notes are on the crystal's structure and ground state.", "The gap in r²SCAN is typically 20 to 30% too narrow, by our tests."], "caution": "Some of these results are doubtful; see the notes after them.", "structure": {"cell": {"a": 5.539, "b": 8.197, "c": 5.263}, "sites": [["Sc", "4c", 0.0527, 0.25, 0.4791], ["In", "4a", 0, 0, 0], ["O", "4c", 0.4036, 0.25, 0.6642], ["O", "8d", 0.1839, 0.5872, 0.6797]], "relaxed_in": "r²SCAN", "starting_structure": "a guess, made by putting other elements into a known structure and scaling its cell"}, "values": {"stable_charges": null, "transition_levels": null, "formation_energy_with_fermi_level_at_valence_band_top_eV": null, "formation_energy_with_fermi_level_in_mid_gap_eV": null}, "ground_state": {"method": "r²SCAN", "program": "our DFT code", "energy_above_hull_meV_per_atom": 141, "magnetic_order": "none"}, "notes_on_the_results": {"notes": ["By its imaginary polar vibration the perfect crystal would distort at 0 K, and these numbers are for the undistorted form.", "Charges from +2 to 0 were calculated, in a supercell of 80 atoms whose images lie 10.5 Å apart. There, at one mean-value k-point, away from Γ, VASP relaxed four defect structures with PBEsol, and then, with r²SCAN, the best at each charge that the defect held. A relaxation stops, often at its first step in the second functional, once it is predicted to gain under 4 meV more in the first or 8 meV in the second, and that gain is counted. One that runs out of steps may have up to 50 meV left. The size correction (after Kumagai and Oba) uses a static permittivity taken as 33 to over 200 by axis. In our DFT code's perturbation theory with r²SCAN a polar vibration is imaginary, at 139i cm⁻¹, so the crystal has no static permittivity of its own, and that vibration is taken as real and very soft.", "The band edges are HSE06's, by our DFT code, 4.4 eV apart. Aligned by the mean electrostatic potential, HSE06's valence-band top lies 0.65 eV below r²SCAN's, and its conduction-band bottom 0.21 eV above r²SCAN's, whose gap is 3.58 eV with the supercell's settings. Unless it is said below, a deep level stays put while those edges move, so its depth changes by that edge's shift.", "The defect's levels aren't settled, since at a charge of +2 and 0 the whole cell rearranged. Started from the same rearrangement, the perfect supercell falls by 5.95 eV in PBEsol, so at the search's rough settings the crystal itself isn't stable.", "These further numbers aren't settled. States at a charge of +2 and 0 aren't counted, since the whole cell rearranged. If they are counted, then by r²SCAN's own states, at +2 and 0, (+2/0) lies 1.76 eV below the conduction-band bottom. A rearranged cell's energy may include the 5.95 eV that the perfect supercell gains too. The formation energy in mid-gap is then −3.56 eV, under the conditions of growth that favour the defect most.", "The remaining notes are on the crystal's structure and ground state.", "Another structure of this formula, one from OQMD in space group R-3, lies 103 meV per atom below the crystal."]}, "run_times": {"this_property": ["Our DFT code, r²SCAN single point (20 atoms, 36 k-points): 10 s on 4 vCPUs (Intel Xeon).", "Our DFT code, HSE06 single point with band energies (20 atoms, 24 k-points, bands at 2 k-points): 56 s on 16 vCPUs (Intel Xeon).", "Our DFT code, r²SCAN single point with band energies (20 atoms, 72 k-points, bands at 4 k-points): 19 s on 4 vCPUs (Intel Xeon).", "Our DFT code, r²SCAN DFPT Γ-point phonons, permittivity and Born charges with their ground state (20 atoms, 36 k-points, further k-points of its own for the field's response): 49 s on 16 vCPUs (AMD EPYC).", "pydefect, finite-size charge corrections, 4 runs: 2 to 3 s each on 4 vCPUs, summing to 11 s.", "Its runs, timed or not, include those on the perfect crystal, and any on an element, but not those behind its hull of competing phases."]}}